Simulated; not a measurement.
{"formula": "Ti4C3P", "space_group": "R-3m", "property": "relaxed structure and formation energy", "method": {"name": "r²SCAN", "program": "dft", "known_error": "On alloys and other crystals with few anions or none in our tests, it missed measured formation enthalpies by 0.05 eV per atom and volumes by 1.5% on average. Its competing phases and elements may have used any of our builds. Put on one zero, their energies agreed within 0.13 meV per atom in nine of ten, but about one magnetic run in fifty ended in another state."}, "notes": ["A learned potential took the relaxation's first steps, and DFT finished it. No distortion of lower symmetry was looked for, except any that an order of spins or orbitals brings, so the crystal may be unstable against one.", "The hull is built from a list of measured and predicted phases of these elements, in the same method. Most of those were relaxed by a learned potential and then loosely by DFT, which in a few left the potential's cell as it was.", "In our tests the cohesive energies of 22 transition metals missed by 0.4 eV per atom on average, and a compound carries its elements' errors in proportion.", "The states at the Fermi level are averaged over about 0.1 eV.", "A label such as Ti1 counts that element's sites, in the structure's order.", "The formation energy is relative to ω-Ti (lower in r²SCAN than its usual form), graphite and black P (measured enthalpies usually start from red P or else from white P, which lies higher).", "Our list of phases has no other structure of this formula, so none was compared."], "values": {"formation_energy_eV_per_atom": -1.024, "energy_above_hull_meV_per_atom": 40, "cohesive_energy_eV_per_atom": 6.64, "band_gap_eV": 0.0, "states_at_fermi_level_per_eV_per_atom": 0.22, "unenhanced_sommerfeld_coefficient_mJ_per_K2_per_mol_of_atoms": 0.51, "density_g_per_cm3": 4.72, "volume_Å3_per_atom": 11.37, "magnetic_order": "none", "dimensions_of_bonding": 3, "is_polar": false, "nearest_neighbours_Å": {"Ti–C": 2.11, "Ti–P": 2.51}, "neighbours": {"Ti1": "3 C at 2.11 Å, 3 P at 2.51 Å and 9 Ti (3 at 3.01 and 6 at 3.14 Å) [TiC₃P₃ octahedron, angles 77 to 96°]", "Ti2": "6 C (3 at 2.17 and 3 at 2.23 Å) and 12 Ti (3 at 3.00, 3 at 3.01 and 6 at 3.14 Å) [TiC₆ octahedron]", "C1": "6 Ti at 2.17 Å", "C2": "6 Ti (3 at 2.11 and 3 at 2.23 Å)", "P": "6 Ti at 2.51 Å"}, "lowest_mixture_of_other_formulas": [{"formula": "TiC", "space_group": "Fm-3m", "share_of_atoms": 0.75, "formation_energy_eV_per_atom": -0.98, "structure_is_from": "the Materials Project"}, {"formula": "TiP", "space_group": "P6_3/mmc", "share_of_atoms": 0.25, "formation_energy_eV_per_atom": -1.314, "structure_is_from": "the Materials Project"}], "energy_above_that_mixture_meV_per_atom": 40}, "structure": {"cell": {"a": 3.137, "c": 32.008}, "sites": [["Ti", "6c", 0, 0, 0.1124], ["Ti", "6c", 0, 0, 0.3708], ["C", "3a", 0, 0, 0], ["C", "6c", 0, 0, 0.255], ["P", "3b", 0, 0, 0.5]], "relaxed_in": "r²SCAN", "before_relaxation": {"source": "a calculated one, made by putting other elements into a structure from the Materials Project or the Crystallography Open Database and relaxing it with the learned potential PET-OMat", "space_group": "R-3m", "cell": {"a": 3.127, "c": 32.485}, "sites": [["Ti", "6c", 0, 0, 0.1109], ["Ti", "6c", 0, 0, 0.3701], ["C", "3a", 0, 0, 0], ["C", "6c", 0, 0, 0.2556], ["P", "3b", 0, 0, 0.5]]}}, "notes_on_the_results": {"notes": ["Through its 3 C and 3 P, Ti1 shares edges with 12 Ti, and corners with 6 Ti (Ti–C/P–Ti 175 to 180°). Through its 6 C, Ti2 shares edges with 12 Ti, and corners with 6 Ti (Ti–C–Ti 175 to 180°).", "No lower state came from starting with parallel spins."]}, "run_times": {"relaxation_and_ground_state": ["The learned potential PET-MAD, first guess at the structure, which DFT may not use (8 atoms): 12 s on 4 vCPUs (Intel Xeon).", "r²SCAN single point, 5 runs (8 atoms): from 3 s (432 k-points, light settings) to 12 s (432 k-points, spin-polarised, light settings) on 4 vCPUs (Intel Xeon), summing to 33 s.", "r²SCAN relaxation (8 atoms, 432 k-points, 6 steps): 36 s on 4 vCPUs (AMD EPYC 7R43).", "r²SCAN single point with band energies (8 atoms, 675 k-points, bands at 228 k-points): 10 s on 4 vCPUs (Intel Xeon 6975P-C).", "Together these used 6.1 vCPU-minutes."]}}